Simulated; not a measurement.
{"formula": "Ta2Cr3Co", "space_group": "R-3m", "property": "orbital make-up of the electronic states", "method": {"name": "r²SCAN, with Löwdin's projections of the states", "program": "our DFT code", "known_error": "In our tests on 61 crystals, our DFT code and VASP agreed within 0.05 eV on a centre and 1 point on a share nine times in ten, but another choice of orbitals often changes a share by 10 to 60% of itself, and typically moves a centre by 0.1 eV, or by 0.3 for an early metal's d and 0.7 for a metal's p."}, "notes": ["Our DFT code projects the states on free atoms' orbitals, made orthogonal by Löwdin's method, and our own script averages over energy, so counts and shares are approximate.", "A shell's centre is the mean energy of the middle 80% of its filled states, over all its element's atoms, and its marks are the means around their 10% and 90% points. Its count includes its share of the bonds, so a formally empty shell has one too.", "Energies are from the Fermi level, and states are counted down to −12 eV, or −17 for Ta 5d and Cr 3d. A shell may have gaps between its marks, so its centre is a mean and needn't be a level. Weight in a distant band can pull a mark far out, and the centre too.", "Densities of states are of both spins, and are converged to about 5%, except beside narrow peaks and in dips. Those at the Fermi level are averaged over about 0.1 eV, so beside a steep edge they take in its tail.", "The rest of the states lies in shells that aren't named, such as most elements' outer s, or in no orbital, as between the atoms. Most metals' empty p shells aren't projected on, so their neighbours' counts and shares take in part of that weight.", "These states are calculated without spin–orbit coupling, which would split Ta 5d.", "The remaining notes are on the crystal's structure and ground state.", "r²SCAN puts the magnetic metals Cr, Fe and Co too low in energy beside many of their compounds, so one that has been made can seem unstable, most of all where that element is among its competing phases.", "r²SCAN can give a metal moments that are too large, or that the real one lacks, and can choose the wrong order."], "values": {"filled_shells": {"Ta 5d": {"electrons_per_atom": 4.0, "centre_eV": -2.39, "lower_mark_eV": -4.5, "upper_mark_eV": -0.7}, "Cr 3d": {"electrons_per_atom": 5.2, "centre_eV": -2.07, "lower_mark_eV": -4.2, "upper_mark_eV": -0.6}, "Co 3d": {"electrons_per_atom": 7.7, "centre_eV": -2.82, "lower_mark_eV": -4.4, "upper_mark_eV": -1.1}}, "states_at_the_fermi_level_per_eV_per_atom": 0.73, "mean_states_per_eV_per_atom_in_ranges_from_the_fermi_level": {"−1.5 to 0 eV": 1.03, "−0.3 to 0 eV": 0.71, "0 to 0.3 eV": 0.76, "0 to 1.5 eV": 1.04}, "shares_at_the_fermi_level_percent": {"Cr 3d": 48, "Ta 5d": 26, "Co 3d": 17, "the rest": 9}, "states_at_the_fermi_level_per_eV_per_atom_of_its_element": {"Ta 5d": 0.57, "Cr 3d": 0.7, "Co 3d": 0.73}}, "structure": {"cell": {"a": 4.808, "c": 12.128}, "sites": [["Ta", "6c", 0, 0, 0.3762], ["Cr", "9d", 0.5, 0, 0.5], ["Co", "3a", 0, 0, 0]], "relaxed_in": "r²SCAN", "starting_structure": "a calculated one from the Alexandria database"}, "ground_state": {"method": "r²SCAN", "program": "our DFT code", "energy_above_hull_meV_per_atom": 112, "magnetic_order": "ferromagnetic"}, "notes_on_the_results": {"notes": ["Within 1.5 eV of the Fermi level the density of states, per eV and atom and averaged over about 0.1 eV, is highest (1.59) at −1.45 eV. Within 1.5 eV of the Fermi level it is lowest (0.71) at −0.15 eV."]}, "run_times": {"this_property": ["Our DFT code, r²SCAN single point with density of states (6 atoms, 9×9×9 k-mesh, 17×17×17 k-mesh for the density of states, spin-polarised): 33 s on 16 vCPUs (AMD EPYC)."]}}